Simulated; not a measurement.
{"material": "amorphous Si₅₈Zn₃₃Sr₉ oxide", "nominal_atomic_percent": {"O": 61.24, "Si": 22.48, "Sr": 3.49, "Zn": 12.79}, "how_its_cells_were_made": "The learned potential PET-MAD-S 1.6 cooled 6 melts of about 100 atoms (starting temperature 3600 to 4300 K) at 79 to 95 K/ps, with its pressure corrected to DFT's, to 45% of their starting temperature, and then to 300 K in a few ps. VASP, in r²SCAN+rVV10 without spin, then relaxed each glass's atoms and volume at 0 K. Springs kept the hot anions from pairing. So fast a quench leaves more disorder than a real glass has, and the composition may really crystallise or unmix.", "cell": "Number 1 of 6. One cell's values scatter about the glass's.", "atoms_in_the_cell": {"O": 62, "Si": 23, "Sr": 3, "Zn": 13}, "structure": {"method": "A learned potential's quench, last relaxed in r²SCAN+rVV10 by our DFT code.", "cubic_cell_side_angstrom": 11.205, "positions_angstrom": {"O": [[0.01, 0.95, 10.77], [10.58, 10.73, 4.38], [7.19, 7.6, 6.95], [3.48, 6.69, 8.62], [2.79, 9.55, 7.16], [6.04, 4.75, 11.04], [3.86, 0.41, 9.56], [8.77, 1.36, 3.71], [3.13, 8.93, 4.59], [8.72, 4.88, 6.58], [0.84, 8.82, 3.39], [4.11, 3.63, 9.72], [6.41, 2.19, 10.3], [5.86, 5.78, 5.5], [10.97, 5.29, 5.31], [8.7, 9.71, 7.0], [1.91, 0.01, 3.98], [6.24, 2.71, 5.52], [7.96, 0.51, 8.69], [4.44, 11.13, 1.41], [4.42, 1.87, 3.27], [1.63, 4.93, 7.62], [6.68, 8.04, 4.37], [0.28, 9.54, 10.71], [2.61, 6.72, 3.34], [5.71, 9.63, 8.77], [0.1, 3.43, 0.52], [6.26, 7.24, 10.08], [9.4, 4.05, 2.36], [0.33, 10.95, 1.86], [4.06, 4.24, 6.74], [6.64, 1.24, 2.08], [6.5, 5.09, 8.49], [6.76, 0.21, 6.39], [2.2, 2.42, 7.35], [7.87, 6.07, 1.69], [9.03, 8.04, 0.43], [8.39, 5.73, 10.34], [4.44, 9.03, 10.91], [8.63, 5.85, 4.11], [6.84, 4.08, 3.16], [9.6, 7.37, 6.04], [0.76, 7.09, 8.64], [9.28, 7.72, 8.64], [5.44, 1.95, 7.9], [11.13, 1.94, 5.02], [4.85, 8.21, 6.25], [4.32, 0.6, 5.9], [2.13, 4.03, 5.1], [7.79, 9.47, 2.42], [9.27, 0.87, 6.32], [9.01, 2.14, 0.32], [5.65, 10.38, 3.99], [7.0, 9.6, 11.06], [4.64, 2.65, 0.88], [5.4, 8.65, 2.06], [2.27, 7.08, 6.33], [0.71, 4.64, 2.77], [10.0, 2.95, 9.38], [2.9, 9.05, 1.9], [10.42, 5.87, 0.79], [9.3, 10.62, 0.68]], "Si": [[8.25, 9.38, 0.86], [4.29, 9.52, 1.25], [2.5, 3.87, 6.69], [0.63, 10.45, 3.37], [3.2, 8.39, 6.12], [9.88, 0.96, 4.81], [5.9, 8.81, 10.14], [5.61, 1.49, 6.41], [10.81, 4.5, 1.64], [9.46, 5.83, 5.49], [8.12, 4.96, 2.86], [8.21, 0.02, 7.19], [6.39, 9.16, 3.23], [5.31, 3.3, 10.76], [8.72, 8.1, 7.2], [8.92, 6.43, 0.53], [5.05, 1.42, 1.85], [10.96, 10.76, 0.35], [6.78, 5.71, 9.95], [6.18, 7.3, 5.73], [2.38, 8.29, 3.24], [2.06, 6.5, 7.92], [10.44, 2.38, 10.84]], "Sr": [[10.31, 5.16, 8.47], [1.54, 0.44, 6.34], [4.46, 4.31, 4.08]], "Zn": [[4.49, 5.08, 8.43], [7.0, 2.25, 3.78], [3.81, 0.2, 3.98], [3.68, 9.95, 8.8], [6.82, 4.45, 6.59], [0.34, 3.56, 4.32], [5.42, 10.08, 5.92], [1.35, 5.89, 4.43], [10.85, 8.36, 9.49], [8.52, 1.1, 1.78], [3.53, 2.06, 8.72], [5.84, 0.54, 9.28], [8.18, 2.18, 9.66]]}}, "density": {"method": "The volume that VASP's r²SCAN+rVV10 gave after the learned potential's quench.", "known_error": "It was 4% from the measured density (root mean square) in 45 oxide glasses and dense films.", "g_per_cm3": 3.25}, "thermal_conductivity": {"method": "Calculated by the harmonic theory of Allen and Feldman, in r²SCAN+rVV10 without spin, by our plane-wave PAW DFT code. That relaxed the cell's atoms again at its volume, to 0.003 eV/Å, and found its force constants by perturbation theory, at 500 eV and Γ. They were interpolated to 4×4×4 wavevectors, with the long-ranged forces of the Born charges. A mode's diffusivity sums its couplings to the others by the heat flux, and we gave that sum's delta function a Gaussian's standard deviation of 1.3 meV, which is four spacings of the lower half of the modes. The modes have Bose–Einstein statistics, and the structure is frozen at every temperature. Anharmonicity, the long free paths of sound waves, any electrons' heat and a film's interfaces are left out.", "known_error": "It usually reads low, and it failed its check on films. For about 55 bulk oxide glasses at room temperature, it gave a median 0.8 of the measured value, and 0.65 to 1.1 for eight in ten. About a quarter of those were measured as diffusivities, which we multiplied by our own heat capacities. For 19 oxide and nitride films the median was 0.8 too, but that range was 0.5 to 1.6, and it predicted the changes between one laboratory's films no better than assuming none. In–Zn and In–Ga–Zn oxides read 0.45 to 0.75, and no oxide of Hf or Zr could be checked. Other temperatures are nearly unchecked, and the cold values can be much lower still, as Si₃N₄'s was at 100 K.", "at_300_k_w_per_m_k": 0.605, "along_x_y_and_z_at_300_k_w_per_m_k": [0.569, 0.698, 0.549], "by_temperature_w_per_m_k": {"100 K": 0.345, "150 K": 0.448, "200 K": 0.517, "250 K": 0.567, "300 K": 0.605, "400 K": 0.66, "500 K": 0.695, "600 K": 0.718}}, "dielectric_response": {"method": "Perturbation theory in r²SCAN+rVV10 by our DFT code, on a shifted 2×2×2 mesh, with the ions' part from the harmonic modes at Γ. One soft mode can dominate that part in a cell.", "known_error": "These weren't themselves checked against measurements. In 356 oxide cells both constants were a median 2% above those of a method in VASP, whose static constant erred by about 25% against measured oxides. That one was 1.6 to 1.8 times too high for five of nine films with much La or Zr, and only 0.4 to 0.6 of the four highest measured constants, those of Nb₂O₅, SrTa₂O₆, LaLuO₃ and a bismuth borate.", "electronic_dielectric_constant": 2.56, "static_dielectric_constant": 6.35, "mean_born_charges_e": {"O": -1.7, "Si": 3.14, "Sr": 2.46, "Zn": 1.96}}, "run_times": ["r²SCAN+rVV10 relaxation, perturbation theory with a field and Allen–Feldman sums in our DFT code (101 atoms): 476 s on 16 vCPUs (AMD EPYC)."]}